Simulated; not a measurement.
{"formula": "KMo3O9", "space_group": "C2/m", "property": "relaxed structure and ground state", "method": {"name": "PBEsol", "program": "VASP 6.6.1", "in_general": "The crystal is relaxed with density functional theory in VASP, a plane-wave PAW code, using PBEsol, a GGA functional, with spin. DFT starts from a learned potential's guess (PET-MAD or PET-OMat) where that lies near the starting structure, and from the starting structure too where the guess goes far. A few collinear magnetic orders are tried wherever a moment survives, and the relaxation keeps the starting symmetry unless such an order lowers it. All this is at 0 K, for perfectly ordered crystals, without zero-point energy, spin–orbit coupling, a Hubbard U or long-range dispersion forces. VASP gives the energies, forces and stresses, and our own optimiser moves the atoms and the cell, with the stress corrected for the finite cutoff."}, "values": {"volume_Å3_per_atom": 13.86, "density_g_per_cm3": 4.34, "formation_energy_eV_per_atom": -2.056, "band_gap_eV": 0.72, "least_direct_gap_eV": 0.77, "magnetic_order": "none"}, "structure": {"cell": {"a": 14.776, "b": 7.666, "c": 6.37, "beta": 92.53}, "sites": [["K", "4i", 0.1955, 0, 0.8382], ["Mo", "4i", 0.3802, 0, 0.362], ["Mo", "8j", 0.0583, 0.24, 0.2676], ["O", "4g", 0, 0.2411, 0], ["O", "4i", 0.0384, 0, 0.2947], ["O", "4i", 0.2802, 0, 0.4856], ["O", "4i", 0.3512, 0, 0.1001], ["O", "4i", 0.4621, 0, 0.693], ["O", "8j", 0.081, 0.2618, 0.5885], ["O", "8j", 0.1677, 0.2387, 0.2015]], "relaxed_in": "PBEsol", "starting_structure": "a measured one from the Crystallography Open Database", "before_relaxation": {"space_group": "C2/m", "cell": {"a": 14.299, "b": 7.737, "c": 6.394, "beta": 92.62}, "sites": [["K", "4i", 0.183, 0, 0.8351], ["Mo", "4i", 0.377, 0, 0.3594], ["Mo", "8j", 0.0601, 0.2396, 0.269], ["O", "4g", 0, 0.2415, 0], ["O", "4i", 0.0401, 0, 0.2951], ["O", "4i", 0.2739, 0, 0.4824], ["O", "4i", 0.3473, 0, 0.0967], ["O", "4i", 0.4615, 0, 0.6897], ["O", "8j", 0.0835, 0.2622, 0.5911], ["O", "8j", 0.1726, 0.2412, 0.2037]]}}, "measured": ["Measured at an unlisted temperature: a = 14.299 Å, b = 7.737 Å, c = 6.394 Å and β = 92.62° (Zeitschrift für Naturforschung B 32, 365, 1977; COD 7221173). The relaxed volume is 2.0% larger. In the measured cell, the relaxed fractional coordinates put every atom within 0.18 Å of its measured place."], "notes_on_the_results": {"notes": ["Relaxed KMo₃O₉: space group C2/m, 26 atoms in the primitive cell, 13.86 Å³ per atom, 4.34 g/cm³", "Neighbours: K has 8 O at 2.62 to 3.03 Å [3 more O at 3.52 to 3.62 Å]. Mo1 has 6 O (2 at 1.70 to 1.71, 2 at 1.94 and 2 at 2.37 to 2.38 Å, the nearest two 105° apart) [MoO₆ octahedron, uneven bonds, angles 71 to 105°]. Mo2 has 6 O at 1.69 to 2.30 Å [MoO₆ octahedron, uneven bonds, angles 73 to 101°]. O1 and O2 have 2 Mo at 1.87 to 1.88 Å (159 to 179° apart). O3 and O4 have 1 Mo at 1.70 to 1.71 Å and 1 K at 2.62 to 2.78 Å. O5 has 4 Mo (2 at 2.03, 1 at 2.37 and 1 at 2.38 Å, the nearest two 157° apart). O6 has 3 Mo (1 at 1.94, 1 at 2.06 and 1 at 2.30 Å) and 1 K at 3.03 Å. O7 has 1 Mo at 1.69 Å and 2 K at 2.86 and 2.99 Å. The shortest Mo–Mo distance is 3.19 Å and K–Mo 3.93 Å.", "Formation energy: −2.056 eV per atom, from bcc K (space group Im-3m), bcc Mo (space group Im-3m) and O₂ molecules.", "Magnetism: no moments. No lower state came from starting with parallel or opposed spins.", "Band gap (PBEsol): 0.72 eV, indirect, from the zone-boundary point k = (0.5, 0.5, 0) to a point near k = (0.01, 0.49, −0.29). The least direct gap is 0.77 eV, at the zone-boundary point k = (0.5, 0.5, 0). Here k is in the reciprocal axes of the conventional cell."]}, "run_times": {"this_calculation": ["The learned potential PET-MAD, first guess at the structure, which DFT may not use (26 atoms): 11 s on 4 vCPUs (Intel Xeon).", "VASP, PBEsol single point, 4 runs (26 atoms): from 46 s (18 k-points, light settings) to 2.8 min (60 k-points) on 32 vCPUs (AMD EPYC), summing to 6.6 min.", "The learned potential PET-OMat, finite-difference Hessian to precondition DFT's relaxation (26 atoms): 13 s on 4 vCPUs (Intel Xeon).", "VASP, PBEsol relaxation (26 atoms, 18 k-points, 4 steps): 4.0 min on 32 vCPUs (AMD EPYC).", "VASP, PBEsol single point with band energies (26 atoms, 60 k-points, bands at 171 k-points): 13 min on 32 vCPUs (AMD EPYC).", "Together these used 12 vCPU-hours."]}}